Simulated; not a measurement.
{"material": "amorphous Si₆₃Al₃₇ oxide", "nominal_atomic_percent": {"Al": 13.14, "O": 64.48, "Si": 22.38}, "how_its_cells_were_made": "The learned potential PET-MAD-S 1.6 cooled 6 melts of about 101 atoms (starting temperature 4000 to 4500 K) at 88 to 99 K/ps, with its pressure corrected to DFT's, to 45% of their starting temperature, and then to 300 K in a few ps. VASP, in r²SCAN+rVV10 without spin, then relaxed each glass's atoms and volume at 0 K. Springs kept the hot anions from pairing. So fast a quench leaves more disorder than a real glass has, and the composition may really crystallise or unmix.", "cell": "Number 4 of 6. One cell's values scatter about the glass's.", "atoms_in_the_cell": {"Al": 12, "O": 62, "Si": 22}, "structure": {"method": "A learned potential's quench, last relaxed in r²SCAN+rVV10 by our DFT code.", "cubic_cell_side_angstrom": 10.974, "positions_angstrom": {"Al": [[3.32, 1.8, 6.49], [5.3, 6.54, 6.19], [5.22, 3.83, 7.31], [0.55, 3.46, 6.91], [7.55, 7.02, 3.84], [2.2, 3.54, 2.04], [0.77, 9.25, 1.74], [10.59, 4.2, 1.45], [5.42, 8.94, 5.28], [0.6, 0.8, 7.45], [4.62, 9.84, 7.8], [2.05, 10.68, 9.83]], "O": [[0.73, 4.06, 5.31], [5.8, 8.85, 9.55], [0.82, 10.72, 6.12], [8.24, 7.89, 2.47], [2.09, 1.89, 1.88], [1.05, 3.84, 0.4], [5.37, 3.63, 3.59], [1.54, 7.99, 2.61], [9.86, 5.62, 0.84], [10.37, 7.23, 6.97], [4.86, 9.17, 3.68], [10.36, 2.04, 6.86], [6.77, 3.46, 8.04], [2.83, 4.13, 3.7], [6.44, 5.1, 6.27], [4.45, 8.78, 0.93], [4.29, 2.45, 8.01], [9.99, 2.7, 1.92], [3.38, 10.78, 6.89], [7.98, 3.75, 3.17], [8.73, 9.15, 5.97], [6.57, 5.92, 2.98], [0.1, 4.77, 7.95], [4.28, 5.8, 4.96], [5.08, 2.34, 10.58], [6.16, 4.01, 1.23], [1.37, 6.39, 0.15], [8.93, 6.71, 4.85], [6.42, 7.54, 5.13], [1.0, 10.6, 2.85], [10.44, 8.21, 0.83], [5.2, 4.87, 9.96], [6.3, 10.31, 1.93], [6.2, 10.13, 6.36], [3.95, 7.07, 9.94], [9.21, 1.72, 4.31], [2.46, 9.08, 4.93], [1.63, 6.46, 4.65], [0.81, 4.65, 2.71], [4.21, 3.31, 5.85], [3.0, 1.13, 9.89], [4.64, 8.23, 6.79], [10.3, 6.79, 9.48], [3.41, 4.34, 0.82], [7.31, 0.02, 10.65], [8.21, 0.74, 6.53], [8.58, 5.51, 7.87], [8.04, 8.49, 10.75], [4.49, 5.55, 7.63], [7.92, 9.78, 8.36], [1.76, 2.22, 7.26], [5.28, 0.22, 8.77], [8.95, 10.21, 1.54], [7.72, 1.48, 2.03], [8.49, 3.48, 6.07], [10.89, 8.43, 4.67], [1.69, 10.31, 0.58], [3.71, 10.94, 2.15], [3.35, 9.46, 9.38], [2.86, 1.0, 4.92], [2.66, 4.92, 9.34], [0.64, 10.94, 8.92]], "Si": [[7.78, 10.18, 6.79], [1.42, 8.03, 4.22], [9.71, 7.87, 5.62], [2.15, 0.33, 1.96], [10.72, 6.7, 0.04], [6.56, 4.37, 2.75], [7.56, 0.08, 1.29], [4.09, 5.7, 9.16], [2.06, 4.95, 10.81], [2.3, 10.58, 5.56], [5.01, 3.82, 0.17], [7.67, 4.41, 7.1], [1.4, 4.95, 4.21], [9.03, 1.97, 5.91], [10.11, 6.04, 8.03], [4.37, 8.58, 10.31], [4.27, 4.29, 4.54], [8.77, 2.37, 2.89], [4.45, 1.47, 9.33], [4.81, 9.77, 2.21], [7.26, 9.6, 9.81], [8.8, 8.62, 1.21]]}}, "density": {"method": "The volume that VASP's r²SCAN+rVV10 gave after the learned potential's quench.", "known_error": "It was 4% from the measured density (root mean square) in 45 oxide glasses and dense films.", "g_per_cm3": 2.43}, "thermal_conductivity": {"method": "Calculated by the harmonic theory of Allen and Feldman, in r²SCAN+rVV10 without spin, by our plane-wave PAW DFT code. That relaxed the cell's atoms again at its volume, to 0.003 eV/Å, and found its force constants by perturbation theory, at 500 eV and Γ. They were interpolated to 4×4×4 wavevectors, with the long-ranged forces of the Born charges. A mode's diffusivity sums its couplings to the others by the heat flux, and we gave that sum's delta function a Gaussian's standard deviation of 1.6 meV, which is four spacings of the lower half of the modes. The modes have Bose–Einstein statistics, and the structure is frozen at every temperature. Anharmonicity, the long free paths of sound waves, any electrons' heat and a film's interfaces are left out.", "known_error": "It usually reads low, and it failed its check on films. For about 55 bulk oxide glasses at room temperature, it gave a median 0.8 of the measured value, and 0.65 to 1.1 for eight in ten. About a quarter of those were measured as diffusivities, which we multiplied by our own heat capacities. For 19 oxide and nitride films the median was 0.8 too, but that range was 0.5 to 1.6, and it predicted the changes between one laboratory's films no better than assuming none. In–Zn and In–Ga–Zn oxides read 0.45 to 0.75, and no oxide of Hf or Zr could be checked. Other temperatures are nearly unchecked, and the cold values can be much lower still, as Si₃N₄'s was at 100 K.", "at_300_k_w_per_m_k": 0.96, "along_x_y_and_z_at_300_k_w_per_m_k": [0.874, 0.971, 1.04], "by_temperature_w_per_m_k": {"100 K": 0.449, "150 K": 0.643, "200 K": 0.782, "250 K": 0.884, "300 K": 0.96, "400 K": 1.06, "500 K": 1.13, "600 K": 1.17}}, "dielectric_response": {"method": "Perturbation theory in r²SCAN+rVV10 by our DFT code, on a shifted 2×2×2 mesh, with the ions' part from the harmonic modes at Γ. One soft mode can dominate that part in a cell.", "known_error": "These weren't themselves checked against measurements. In 356 oxide cells both constants were a median 2% above those of a method in VASP, whose static constant erred by about 25% against measured oxides. That one was 1.6 to 1.8 times too high for five of nine films with much La or Zr, and only 0.4 to 0.6 of the four highest measured constants, those of Nb₂O₅, SrTa₂O₆, LaLuO₃ and a bismuth borate.", "electronic_dielectric_constant": 2.31, "static_dielectric_constant": 4.77, "mean_born_charges_e": {"Al": 2.67, "O": -1.65, "Si": 3.19}}, "run_times": ["r²SCAN+rVV10 relaxation, perturbation theory with a field and Allen–Feldman sums in our DFT code (96 atoms): 414 s on 16 vCPUs (AMD EPYC)."]}